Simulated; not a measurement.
{"formula": "KPdIrO6", "space_group": "P312", "property": "magnetic ground state among collinear orders", "method": {"name": "r²SCAN", "program": "The DFT code, and the DFT code for spin–orbit coupling, in r²SCAN's locally collinear form", "known_error": "On oxides and halides that come out as metals without a U in our tests, it told rightly whether a magnet has a net moment or is an antiferromagnet in 25 of 44, and gave moments to 32 of 38 that have no magnetic order. Its competing phases and elements may have used any of our builds. Put on one zero, their energies agreed within 0.13 meV per atom in nine of ten, but about one magnetic run in fifty ended in another state."}, "notes": ["The moments are spins alone, and a site's is that within a sphere whose radius is about 0.4 of its atom's shortest bond. That holds only a third to three quarters of a 4d or 5d ion's spin.", "The values with spin–orbit coupling rest on a further run, with no atom moved and the spins started along c. All the others leave it out.", "The polarisation is averaged over about 0.1 eV.", "Without a U, r²SCAN can turn an insulating oxide or halide with moments into a metal.", "The magnetic orders were compared without spin–orbit coupling, which is strong on Ir, and can change which is lowest.", "r²SCAN can give a metal moments that are too large, or that the real one lacks, and can choose the wrong order."], "caution": "Some of these results are doubtful; see the notes after them.", "values": {"magnetic_order": "ferromagnetic", "kind_of_order_is_decided_in_this_method": false, "net_moment_μB_per_formula_unit": 2.0, "magnetisation_T": 0.17, "site_moments_μB": {"Ir": 0.67, "O": [0.21, 0.14, 0.09]}, "spin_polarisation_at_fermi_level_percent": 100, "whole_band_gap_of_the_insulating_spin_eV": 0.74, "with_spin_orbit": {"sizes_of_spin_moments_μB": {"Ir": 0.56, "O": {"from": 0.07, "to": 0.2}}, "net_spin_moment_μB_per_formula_unit": 1.72}, "without_it_on_the_same_k_points": {"sizes_of_spin_moments_μB": {"Ir": 0.68, "O": {"from": 0.09, "to": 0.21}}, "net_spin_moment_μB_per_formula_unit": 2.0}, "list_of_orders": [{"order": "spins opposed in none of the Ir–Ir pairs at 5.19 Å and all at 5.90 Å", "energy_meV_per_magnetic_atom": -0.1}, {"order": "parallel spins", "energy_meV_per_magnetic_atom": 0}, {"order": "spins opposed in all of the Ir–Ir pairs at 5.19 Å and all at 5.90 Å", "energy_meV_per_magnetic_atom": 14.3}, {"order": "spins opposed in all of the Ir–Ir pairs at 5.19 Å and none at 5.90 Å", "energy_meV_per_magnetic_atom": 15.4}]}, "structure": {"cell": {"a": 5.201, "c": 5.898}, "sites": [["K", "1a", 0, 0, 0], ["Pd", "1d", "1/3", "2/3", 0.5], ["Ir", "1f", "2/3", "1/3", 0.5], ["O", "6l", 0.385, 0.0109, 0.6795]], "relaxed_in": "r²SCAN", "starting_structure": "a calculated one from the Alexandria database"}, "ground_state": {"method": "r²SCAN", "program": "The DFT code, and the DFT code for spin–orbit coupling, in r²SCAN's locally collinear form", "energy_above_hull_meV_per_atom": 95}, "notes_on_the_results": {"notes": ["By their coarse meshes of k-points, the list's energies can be several meV off.", "The magnetic order is undecided, since the lowest states are too close to rank with confidence. One of them has opposed spins and no net moment, and the values are for another.", "This is the lowest state found from 21 collinear starts. The list's distances and energies, per Ir, are from rougher runs with fewer k-points, on one structure close to the final one. With the two compared states relaxed and with the full k-points, the best other state (spins opposed in half of the pairs at 5.19 Å and none at 5.90 Å) lies 1.8 meV per Ir higher. The list leaves out further states, from +21 up.", "A distortion to a lower symmetry strains the crystal by up to 0.5% and shifts atoms by up to 0.02 Å, which is averaged out in the structure that is given. Before that averaging, Ir has 6 O (2 at 1.89, 2 at 1.91 and 2 at 1.92 Å).", "It is a half-metal, with its gap in the minority spin.", "The spins' common axis was held where it started, and another may be lower in energy.", "With spin–orbit coupling, Ir's spin density can point many ways within each atom, and r²SCAN has no unique form for that. The run with it takes the locally collinear form, which follows the spin's direction at each point. The gap and Ir's spin can depend strongly on that choice, and on the code. The projected form, which is the DFT code's default and takes only the spin along one axis, tends to give narrower gaps, and the multicollinear form wider ones. None is known to be the most accurate.", "The integral of the spin density's size, whatever its direction, is 1.88 μB per formula unit with the coupling and 2.09 without it."]}}